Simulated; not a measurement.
{"formula": "As2Se2S", "space_group": "C2/m", "property": "doping limits", "method": {"name": "r²SCAN+rVV10 supercells of the charged native defects, at one k-point, corrected for their size, and set against HSE06's band edges", "program": "VASP 6.6.1, with our DFT code for the band edges and the permittivity, and pydefect 0.10.1 for the correction", "known_error": "Where two crystals' limits differed by 0.75 eV or more, the one with the lower value had reached the higher measured carrier density in 26 of 26 p-type pairs, mostly against three oxides, and 36 of 47 n-type ones, and in wide gaps the limits can be too hopeful by 0.7 eV or more."}, "notes": ["The limits are from vacancies of As, Se and S; interstitial As, Se and S; the antisites S on As, Se on As, As on S and As on Se. Net charges are in brackets, with any spin. With its electrons paired, each is taken at its usual charges. Unpaired electrons are tried where one of those states has a level for them. A listed state needn't be the defect's stable one anywhere in the gap, and at a high charge may include carriers that the host traps beside it. The supercell has 50 atoms, and its images lie 9.5 Å apart. There, at one mean-value k-point, away from Γ, VASP relaxed 32 defect structures with PBEsol, and then, with r²SCAN+rVV10, each defect's best at each charge that it held. A relaxation stops, often at its first step in the second functional, once it is predicted to gain under 4 meV more in the first or 8 meV in the second, and that gain is counted. One that runs out of steps may have up to 50 meV left. The size correction (after Kumagai and Oba) uses a static permittivity of 11 to 180 by axis.", "A limit is the Fermi level at which the first of these native defects costs nothing, and says nothing of whether a dopant dissolves or is shallow."], "caution": "The crystal's structure or ground state is in some doubt; see the notes after the results.", "values": {"host_band_gap_eV": 1.11, "p_type_limit_above_valence_band_eV": -0.05, "n_type_limit_below_conduction_band_eV": null, "growth_for_these_limits": "the best for each doping"}, "structure": {"cell": {"a": 13.73, "b": 3.672, "c": 9.455, "beta": 95.85}, "sites": [["As", "4i", 0.1076, 0, 0.4223], ["As", "4i", 0.2938, 0, 0.8689], ["Se", "4i", 0.2672, 0, 0.3302], ["Se", "4i", 0.4758, 0, 0.7204], ["S", "4i", 0.1431, 0, 0.9568]], "relaxed_in": "r²SCAN+rVV10", "starting_structure": "a calculated one, made by putting other elements into a structure from the Materials Project or the Crystallography Open Database and relaxing it with the learned potential PET-OMat"}, "ground_state": {"method": "r²SCAN+rVV10", "program": "our DFT code", "energy_above_hull_meV_per_atom": 36, "magnetic_order": "none"}, "notes_on_the_results": {"notes": ["Aligned by the mean electrostatic potential, HSE06's valence-band top lies 0.15 eV below r²SCAN+rVV10's, and its conduction-band bottom 0.18 eV above r²SCAN+rVV10's, whose gap is 0.77 eV with the supercell's settings. The chemical potentials are bounded by the crystal's competing phases, calculated in our DFT code with r²SCAN+rVV10 at 0 K. Any lower form of its own formula is ignored. These energies put the crystal 36 meV per atom above its competing phases of other formulas, so it is taken as level with them, which narrows the chemical potentials' range or fixes them.", "p-type limit: −0.05 eV, counted from the valence-band top into the gap, and so inside the band. Only with the Fermi level there would the S vacancy (2+) cost nothing. By HSE06's edges that is too near the edge to tell whether p-type doping is hindered. This is with chemical potentials, counted from the elements at 0 K, of −0.34 eV for As, 0.00 eV for Se and −0.08 eV for S, in equilibrium with elemental Se, solid As₂Se₃ from the Materials Project and solid As₂SeS₂ from our own calculations. The limit depends on how stable solid As₂SeS₂ really is, for which only a predicted structure was used.", "In that growth, with the Fermi level at the valence-band top, the formation energies, in the order in which the donors would pin it, are 0.10 eV for the S vacancy (2+), 0.27 eV for interstitial As (3+), 0.20 eV for the Se vacancy (2+), 0.81 eV for interstitial As (4+, spin 1/2), 1.05 eV for interstitial As (5+), 0.30 eV for Se on As (+), 0.65 eV for the S vacancy (+, spin 1/2), 0.72 eV for S on As (+) and 1.56 eV for interstitial As (2+, spin 1/2). Where a defect costs more at a greater charge, by these energies it never takes that charge with the Fermi level in the gap. Around the S vacancy (2+), its 3 nearest As (at first 2.31 to 2.56 Å away) move about 0.1 Å outwards.", "n-type limit: not settled, since the whole cell rearranged around the S vacancy (2−), which might pin first. The structures that did settle put it at 0.37 eV or more, counted from the conduction-band bottom into the gap. With the Fermi level at that value, the As vacancy (3−) costs nothing. This is with chemical potentials, counted from the elements at 0 K, of −0.04 eV for As, −0.20 eV for Se and −0.28 eV for S, in equilibrium with solid As₂Se₃ from the Materials Project, solid As₂SeS₂ from our own calculations and solid As₄S₄ from the Materials Project. The limit depends on how stable solid As₂SeS₂ really is, for which only a predicted structure was used.", "In that growth, with the Fermi level at the conduction-band bottom, the formation energies, in the order in which the acceptors would pin it, are −1.12 eV for the As vacancy (3−), −0.19 eV for As on Se (−), −0.05 eV for As on S (−), −0.03 eV for the Se vacancy (2−), 0.76 eV for interstitial S (2−), 0.66 eV for the S vacancy (−, spin 1/2) and 1.57 eV for interstitial Se (2−). Around the As vacancy (3−), its 3 nearest Se (at first 2.44 to 2.49 Å away) move by under 0.05 Å on average.", "Interstitial S (−) is left out, since it doesn't hold that charge here, and gives electrons to the conduction band or to distant atoms. Whether a defect holds a charge was tested only in PBEsol or r²SCAN, so a state that is left out might be held with the Fermi level between r²SCAN's band edge and HSE06's. A hole or an electron in a wide orbital that is made of a band's own states is taken to move with that band's edge from r²SCAN to HSE06. The formation energies above include that change, which is 0.31 eV for interstitial As (5+), 0.15 eV for interstitial As (4+, spin 1/2) and 0.18 eV for interstitial As (2+, spin 1/2).", "The remaining notes are on the crystal's structure and ground state.", "Another structure of this formula, one from our own calculations in space group P1, whose strongest bonds, judged by their lengths, form layers, lies 34 meV per atom below the crystal.", "At its size, the gap in r²SCAN+rVV10 is typically 20 to 40% too narrow, by our tests, and can be under half the real one."]}, "run_times": {"this_property": ["Our DFT code, r²SCAN single point, 2 runs (10 atoms): 9 s (40 k-points) and 16 s (160 k-points) on 4 vCPUs (AMD EPYC).", "Our DFT code, r²SCAN single point with band energies (10 atoms, 108 k-points, bands at 159 k-points): 14 s on 16 vCPUs (AMD EPYC).", "Our DFT code, r²SCAN single point with band energies, 4 runs (10 atoms): from 14 s (108 k-points, bands at 20 k-points) to 19 s (96 k-points, bands at 4 k-points) on 4 vCPUs (AMD EPYC), summing to 66 s.", "Our DFT code, HSE06 single point with band energies (10 atoms, 81 k-points, bands at 10 k-points): 3.9 min on 16 vCPUs (AMD EPYC).", "Our DFT code, r²SCAN DFPT Γ-point phonons, permittivity and Born charges with their ground state (10 atoms, 108 k-points, 525-point k-mesh for the density and further k-points of its own for the field's response): 4.3 min on 16 vCPUs (AMD EPYC).", "Our DFT code, r²SCAN DFPT Γ-point phonons with their ground state (10 atoms, 432 k-points): 2.0 min on 16 vCPUs (AMD EPYC).", "pydefect, finite-size charge corrections, 49 runs: 2 to 4 s each on 4 vCPUs, summing to 2.7 min.", "Its runs, timed or not, include those on the perfect crystal, and any on an element, but not those behind its hull of competing phases."]}}